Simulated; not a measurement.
{"formula": "SrBiGaO5", "space_group": "C2/c", "property": "Seebeck coefficient against doping and temperature", "of": {"carriers": "holes"}, "method": {"name": "Boltzmann equation at a constant relaxation time, on HSE06's bands with spin–orbit coupling, as our own script fitted them to its levels and r²SCAN's", "program": "The DFT code and BoltzTraP2 26.3.1", "known_error": "In our only tests with gaps over 1 eV in r²SCAN, on three oxides and TiCoSb, whose gaps reach 2.2 eV, it fell short of all 14 measured coefficients, typically by a third."}, "notes": ["BoltzTraP2 interpolated the bands from 246 k-points that symmetry leaves distinct, and misses further points near the edges by about 1 meV.", "Each mass is that of one parabolic band with as many holes and the same conductivity or Seebeck coefficient.", "While one sign of carrier conducts, the coefficient depends on how the relaxation time changes with energy, and not on its length. The second set of values has scattering in proportion to the density of states, which in doped crystals missed measurements by more, nearly always falling short, and sometimes had the wrong sign.", "Doping only moves the Fermi level in the static crystal's bands, which is crude at 10²¹ per cm³. Phonon drag and polarons are left out, and whether the crystal can be so doped or so heated isn't calculated.", "The remaining notes are on the crystal's structure and ground state.", "The gap in r²SCAN is typically 20 to 30% too narrow, by our tests."], "caution": "Some of these results are doubtful; see the notes after them.", "structure": {"cell": {"a": 7.015, "b": 9.51, "c": 7.6, "beta": 114.2}, "sites": [["Sr", "4e", 0, 0.3388, 0.25], ["Bi", "4a", 0, 0, 0], ["Ga", "4e", 0, 0.6887, 0.25], ["O", "4e", 0, 0.083, 0.25], ["O", "8f", 0.1067, 0.2041, 0.6089], ["O", "8f", 0.1869, 0.4383, 0.9207]], "relaxed_in": "r²SCAN", "starting_structure": "a calculated one from the Alexandria database"}, "values": {"net_doping_per_cm3": [1e+18, 1e+19, 1e+20, 1e+21], "seebeck_coefficient_microvolt_per_K": {"300 K": [682, 484, 286, 98], "600 K": [751, 552, 354, 162], "900 K": [801, 603, 405, 211]}, "seebeck_coefficient_with_scattering_by_density_of_states_microvolt_per_K": {"300 K": [655, 456, 258, 63], "600 K": [712, 514, 316, 118], "900 K": [756, 557, 359, 161]}, "seebeck_coefficient_by_axis_microvolt_per_K": {"best conducting": {"300 K": [680, 482, 283, 92], "600 K": [740, 541, 343, 147], "900 K": [783, 585, 387, 191]}, "second": {"300 K": [684, 485, 288, 110], "600 K": [768, 569, 372, 183], "900 K": [823, 624, 427, 234]}, "third": {"300 K": [738, 541, 346, 170], "600 K": [842, 644, 446, 253], "900 K": [898, 700, 502, 306]}}, "conductivity_over_relaxation_time_1e18_per_ohm_m_s": {"300 K": [0.012, 0.12, 1.2, 9.7], "600 K": [0.0081, 0.081, 0.8, 6.9], "900 K": [0.0055, 0.055, 0.54, 4.9]}, "conductivity_over_relaxation_time_by_axis_1e18_per_ohm_m_s": {"best conducting": {"300 K": [0.026, 0.26, 2.6, 21], "600 K": [0.017, 0.17, 1.7, 14], "900 K": [0.011, 0.11, 1.1, 9.5]}, "second": {"300 K": [0.008, 0.079, 0.78, 6.6], "600 K": [0.0059, 0.059, 0.59, 5.2], "900 K": [0.0044, 0.044, 0.44, 4.0]}, "third": {"300 K": [0.00077, 0.0077, 0.078, 0.95], "600 K": [0.00098, 0.0098, 0.099, 1.1], "900 K": [0.001, 0.01, 0.1, 1.1]}}, "fermi_level_below_the_valence_band_top_eV": {"300 K": [-0.15, -0.09, -0.03, 0.05], "600 K": [-0.36, -0.24, -0.12, 0.02], "900 K": [-0.59, -0.41, -0.23, -0.04]}, "conductivity_mass_in_electron_masses": {"300 K": [2.4, 2.4, 2.4, 2.9], "600 K": [3.5, 3.5, 3.5, 4.1], "900 K": [5.1, 5.1, 5.2, 5.8]}, "seebeck_mass_in_electron_masses": {"300 K": [4.3, 4.3, 4.2, 3.5], "600 K": [3.7, 3.7, 3.6, 3.4], "900 K": [3.6, 3.6, 3.6, 3.5]}, "highest_power_factor_over_relaxation_time_1e10_W_per_m_K2_s": {"300 K": 13, "600 K": 18, "900 K": 22}, "doping_at_that_power_factor_per_cm3": {"300 K": 4e+20, "600 K": 7e+20, "900 K": 1e+21}, "seebeck_coefficient_at_that_power_factor_microvolt_per_K": {"300 K": 176, "600 K": 186, "900 K": 211}, "gap_of_these_bands_eV": 2.55}, "ground_state": {"method": "r²SCAN", "program": "dft", "energy_above_hull_meV_per_atom": 10, "magnetic_order": "none"}, "notes_on_the_results": {"notes": ["The bands are r²SCAN's, corrected by a fit to HSE06's own levels at 52 k-points. Near the edges the fit misses a point that is left out of it by about 9 meV, on average.", "The bands have a gap of 2.55 eV, against a gap of 1.65 eV in r²SCAN with spin–orbit coupling.", "Within 0.3 eV of their top, the valence bands have maxima at the zone-boundary point k = (0.5, 0.5, 0) (one valley), at the zone-boundary point k = (0.5, 0.5, 0) (2 valleys, 0.20 eV lower), at the zone-boundary point k = (0.5, 0.5, −0.5) (2 valleys, 0.21 eV lower) and at Γ (one valley, 0.25 eV lower). Here k is in the reciprocal axes of the conventional cell. Valleys with a barrier of under 15 meV between them count as one.", "The values without an axis are for grains of all orientations side by side. In so low a symmetry the axes are the conductivity's principal ones, which are found anew at each doping and temperature. It can conduct under 5% as well along the third as it does at best, so the coefficient there is of little use.", "The highest power factor is sought among the dopings of 10¹⁷ to 10²¹ per cm³ that give the coefficient the carriers' own sign, and leave the Fermi level within 0.5 eV of the gap. At 900 K it is still rising at one of those limits."]}, "run_times": {"this_property": ["r²SCAN+SOC single point with band energies, 6 runs (16 atoms, 45 k-points): from 11 s (bands at 10 k-points) to 43 s (bands at 81 k-points) on 16 vCPUs, summing to 2.4 min.", "Gaussian-process model of a hybrid's correction to the bands, 4 runs: 1 to 3 s each on 4 vCPUs (AMD EPYC), summing to 8 s.", "HSE06+SOC single point with band energies, 4 runs (16 atoms, 3×3×3 k-mesh, light settings): from 64 s (bands at 12 k-points) to 2.0 min (bands at 9 k-points) on 16 vCPUs, summing to 6.1 min.", "BoltzTraP2, band interpolation and Boltzmann transport (16 atoms, 15 bands, 246 irreducible k-points): 9 s on 4 vCPUs (AMD EPYC).", "BoltzTraP2, band interpolation and search for valleys (16 atoms, 15 bands, 246 irreducible k-points): 4 s on 4 vCPUs (AMD EPYC).", "Together these used 2.3 vCPU-hours."]}}